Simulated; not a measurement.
{"material": "amorphous SiO₂/largely crystalline HfO₂ with an oxide layer of 75% Lu and 25% Ga", "family": "dipole layers between amorphous silica and largely crystalline hafnia", "design": {"dopant": "Ga", "codopant": "Lu", "share": 75}, "added_cations_1e14_per_cm2": {"Ga": 1.81, "Lu": 5.44}, "method": "Learned potentials made this structure. NEP89 quenched the two films, and PET-MAD relaxed them, and then, with every mass set to 25 u, melted the middle of the stack at 5000 K, held it at 3200 K for 4.5 ps, cooled it to 1400 K in 9 ps and then to 100 K, and relaxed it. r²SCAN at 500 eV (PAW, Γ point, dipole correction) then relaxed it for up to 12 steps, towards 0.12 eV/Å. Atoms tagged 0 stayed where the potentials put them, and those tagged 2 moved as one body. The undoped stacks' and crystalline oxides' values were calculated beforehand in the DFT code, with the same PAW files. A threshold shift is the vacuum step of a blank, which is the same stack with a layer of HfO₂, less this stack's.", "check_against_measurements": "This method missed its check: for six elements, differences between mean shifts were 0.32 V off, where 0.25 was allowed and predicting no change gives 0.44. That supports a large change's direction, and not its size. The other quantities are unchecked. No measured shift was compared for Ga. No measured shift was compared for Lu.", "limits": "There is no silicon channel, gate metal or fixed charge, and the layer was put at the interface by hand. The potentials have no explicit long-range electrostatics. PET-MAD's energies favour large dipoles more than r²SCAN's do, so it probably exaggerates differences between layers. The slab's free faces can set its gap. The melt's height is fixed by an assumed volume for each oxide, which the added thickness mostly repeats.", "note": "This is one small glass. Its step scatters from glass to glass by 0.6 to 1.2 V, depending on the layer, so only the mean of many is a prediction. A state's shares are as the DFT code divides it among the atoms, and another division would give other shares.", "zero_of_the_shifts": "The blank only adds HfO₂ to HfO₂, which should shift nothing, yet its vacuum step lies 0.26 ± 0.05 V from that of the stack with no layer, for an unknown cause. So the zero of these shifts is unsure by about that much, and those from the blank were mostly more negative than the measured ones. This layer's mean shift is negative from the blank and positive from the stack with no layer, so the calculation doesn't show which way it moves a threshold.", "threshold_shift_of_all_cells_V": {"mean": -0.138, "standard_error": 0.07, "cells": 128, "mean_from_the_stack_with_no_layer": 0.127}, "r2SCAN": {"vacuum_step_hafnia_less_silica_eV": -2.027, "slab_gap_eV": 3.998, "highest_filled_state_shares": {"Si": 0.0, "O": 0.9, "Hf": 0.02, "Ga": 0.01, "Lu": 0.07}, "lowest_empty_state_shares": {"Si": 0.0, "O": 0.4, "Hf": 0.6, "Ga": 0.0, "Lu": 0.0}, "threshold_shift_V": -0.115, "largest_force_left_eV_per_angstrom": 0.077, "dopants": {"Ga": {"effective_coordination_number": 3.92, "oxygen_bond_angstrom": 1.852, "share_of_its_oxygens_on_Si": 0.75, "share_of_its_oxygens_on_Hf": 0.12}, "Lu": {"effective_coordination_number": 5.35, "oxygen_bond_angstrom": 2.214, "share_of_its_oxygens_on_Si": 0.54, "share_of_its_oxygens_on_Hf": 0.54}}, "Si_O_Si_bridges": 40, "oxygens_on_one_Si": 16, "O_O_bonds": 0}, "structure_from_the_learned_potentials": {"cell_angstrom": [10.5, 10.5, 29.0], "elements": "Si Si O O O Si O Si Si O O Si O O Si O O O O O O Si O O Si Si Si Si O O O Si O O O O Si O Si O O O O O Si O O O Si O O Si O Si O O Si O O O Si O Si O O O O O Si O Si O Hf O Hf O O O O O O O O O Hf Hf Hf Hf O O O O O O O Hf Hf Hf O O O O O Hf Hf O O O O Hf O Hf O O O Hf O Hf Hf O Hf O O Hf O O O O Hf Hf Hf O Hf O O O O O Hf O Hf O O O O O Ga O Lu Lu O O O O Lu O O Lu Lu O O Lu O Ga", "tags": "11010011101110000100101101000010011000100000001101111100010111110011101111111111112121212122211211222122222122221212212212121221212111212111122211111111111111111111", "positions_angstrom": [[5.379, 2.125, 15.037], [5.745, 7.555, 9.518], [6.332, 1.3, 5.197], [3.838, 4.117, 11.604], [5.314, 8.679, 8.405], [4.929, 1.329, 6.051], [4.478, 1.554, 11.731], [8.259, 4.945, 10.322], [1.382, 1.203, 12.442], [9.841, 3.925, 6.924], [6.994, 4.946, 11.333], [8.796, 8.226, 13.167], [1.248, 4.099, 11.613], [1.359, 10.039, 5.444], [8.41, 9.022, 7.391], [3.289, 8.158, 5.624], [5.456, 6.79, 6.42], [8.809, 6.536, 10.099], [3.045, 9.826, 7.637], [9.927, 9.384, 6.962], [4.533, 6.623, 10.015], [8.284, 3.799, 7.386], [0.479, 0.995, 13.744], [4.372, 5.103, 17.579], [10.483, 0.13, 6.089], [3.526, 6.054, 13.818], [7.74, 1.018, 5.972], [6.879, 6.454, 7.115], [4.402, 2.863, 6.131], [0.426, 1.409, 6.959], [0.45, 1.765, 11.247], [3.821, 6.833, 6.403], [3.861, 0.31, 5.361], [4.976, 3.042, 13.779], [10.429, 5.148, 14.41], [8.003, 7.577, 6.786], [0.567, 2.962, 7.35], [3.082, 6.84, 7.882], [0.283, 3.235, 10.578], [7.867, 2.301, 6.958], [8.279, 9.181, 8.983], [9.19, 0.723, 5.218], [6.716, 6.516, 8.734], [3.444, 5.372, 5.777], [4.472, 10.071, 8.41], [1.948, 3.514, 6.776], [5.825, 8.667, 16.111], [4.141, 10.312, 9.948], [2.856, 9.693, 6.006], [4.301, 0.919, 15.341], [9.44, 4.025, 10.961], [3.511, 5.835, 9.027], [6.68, 8.106, 10.703], [8.997, 5.054, 15.186], [8.104, 3.951, 8.978], [0.556, 2.949, 8.969], [3.469, 4.04, 6.726], [10.163, 8.422, 14.11], [7.447, 10.14, 6.753], [1.785, 9.756, 15.704], [3.943, 2.82, 12.563], [2.308, 0.016, 11.87], [2.51, 5.068, 11.45], [2.754, 6.353, 12.409], [3.98, 4.497, 8.231], [5.157, 0.792, 7.585], [2.245, 5.551, 9.94], [8.279, 6.724, 13.098], [3.916, 0.031, 11.526], [7.414, 4.981, 6.69], [8.291, 8.103, 10.312], [9.029, 8.751, 11.614], [7.547, 6.488, 19.57], [8.989, 6.468, 16.005], [7.724, 1.018, 19.574], [2.497, 5.124, 19.527], [5.865, 7.836, 20.137], [5.794, 5.31, 19.783], [1.002, 7.163, 18.079], [9.684, 7.9, 20.076], [7.419, 7.818, 18.126], [9.308, 2.607, 20.11], [2.43, 9.501, 23.794], [5.948, 2.97, 16.289], [2.428, 2.817, 22.269], [2.532, 3.925, 17.795], [5.928, 8.066, 22.274], [0.221, 9.025, 18.688], [4.178, 6.663, 21.788], [5.946, 2.569, 20.025], [9.43, 9.497, 23.799], [7.678, 9.185, 21.982], [2.428, 1.441, 23.741], [0.646, 3.248, 18.481], [1.593, 5.019, 16.5], [4.18, 0.152, 23.366], [2.81, 0.537, 16.716], [9.198, 3.899, 18.348], [2.429, 6.692, 23.744], [0.679, 9.184, 21.978], [0.682, 6.664, 21.787], [3.026, 4.587, 14.224], [0.678, 3.935, 21.976], [5.929, 2.818, 22.269], [7.68, 0.15, 23.367], [2.426, 4.25, 23.795], [7.677, 6.665, 21.788], [2.377, 7.712, 20.211], [4.178, 1.414, 21.785], [7.679, 5.401, 23.367], [0.681, 1.413, 21.783], [9.429, 2.817, 22.268], [9.458, 5.397, 19.648], [5.93, 4.246, 23.798], [7.29, 10.486, 17.72], [4.178, 5.401, 23.369], [7.68, 1.413, 21.784], [5.806, 9.132, 18.389], [0.68, 5.4, 23.366], [9.429, 6.688, 23.741], [0.622, 1.598, 19.678], [4.179, 3.935, 21.98], [4.306, 7.708, 18.064], [9.429, 8.067, 22.273], [10.109, 8.759, 16.919], [4.182, 9.187, 21.977], [9.429, 1.437, 23.737], [9.289, 3.713, 16.252], [2.43, 8.068, 22.271], [4.329, 1.298, 19.696], [0.68, 0.152, 23.365], [4.145, 10.436, 18.168], [4.109, 6.509, 19.631], [1.472, 0.188, 18.472], [5.928, 9.495, 23.803], [3.059, 7.072, 15.024], [9.43, 4.248, 23.796], [2.488, 2.222, 20.181], [5.867, 3.812, 18.275], [7.512, 5.053, 18.038], [0.829, 6.264, 19.798], [5.93, 1.435, 23.736], [7.68, 3.935, 21.979], [5.926, 6.686, 23.744], [4.13, 2.606, 18.186], [5.2, 6.167, 13.887], [6.89, 5.53, 13.071], [9.193, 0.245, 15.698], [4.782, 6.792, 16.218], [8.144, 8.755, 16.224], [7.661, 9.045, 14.015], [6.642, 1.193, 14.569], [4.666, 9.519, 12.487], [7.657, 4.526, 14.44], [8.008, 1.834, 16.071], [2.094, 2.36, 16.417], [9.57, 0.129, 19.472], [1.326, 3.598, 14.773], [0.698, 6.967, 15.851], [5.989, 0.004, 19.956], [7.73, 2.497, 18.156], [5.704, 9.778, 14.235], [2.446, 2.328, 13.089], [0.167, 10.084, 14.88]]}, "structure_after_r2SCAN": {"cell_angstrom": [10.5, 10.5, 29.0], "elements": "Si Si O O O Si O Si Si O O Si O O Si O O O O O O Si O O Si Si Si Si O O O Si O O O O Si O Si O O O O O Si O O O Si O O Si O Si O O Si O O O Si O Si O O O O O Si O Si O Hf O Hf O O O O O O O O O Hf Hf Hf Hf O O O O O O O Hf Hf Hf O O O O O Hf Hf O O O O Hf O Hf O O O Hf O Hf Hf O Hf O O Hf O O O O Hf Hf Hf O Hf O O O O O Hf O Hf O O O O O Ga O Lu Lu O O O O Lu O O Lu Lu O O Lu O Ga", "tags": "11010011101110000100101101000010011000100000001101111100010111110011101111111111112121212122211211222122222122221212212212121221212111212111122211111111111111111111", "positions_angstrom": [[5.468, 1.945, 14.937], [5.745, 7.553, 9.516], [6.332, 1.3, 5.197], [3.855, 4.004, 11.55], [5.314, 8.679, 8.405], [4.929, 1.329, 6.051], [4.521, 1.435, 11.771], [8.272, 4.926, 10.31], [1.385, 1.125, 12.388], [9.841, 3.925, 6.924], [6.99, 4.902, 11.295], [8.884, 8.093, 13.099], [1.266, 4.027, 11.603], [1.359, 10.039, 5.444], [8.41, 9.022, 7.391], [3.289, 8.158, 5.624], [5.456, 6.79, 6.42], [8.818, 6.508, 10.066], [3.045, 9.826, 7.637], [9.927, 9.384, 6.962], [4.53, 6.624, 10.014], [8.284, 3.799, 7.386], [0.509, 0.915, 13.716], [4.486, 4.856, 17.514], [10.483, 0.13, 6.089], [3.567, 5.931, 13.768], [7.74, 1.018, 5.972], [6.879, 6.454, 7.115], [4.402, 2.863, 6.131], [0.426, 1.409, 6.959], [0.432, 1.714, 11.228], [3.821, 6.833, 6.403], [3.861, 0.31, 5.361], [5.001, 2.941, 13.769], [10.493, 4.986, 14.333], [8.003, 7.577, 6.786], [0.567, 2.962, 7.35], [3.082, 6.84, 7.882], [0.275, 3.197, 10.571], [7.867, 2.301, 6.958], [8.279, 9.181, 8.983], [9.19, 0.723, 5.218], [6.716, 6.516, 8.734], [3.444, 5.372, 5.777], [4.472, 10.071, 8.41], [1.948, 3.514, 6.776], [5.924, 8.444, 16.04], [4.132, 10.297, 9.941], [2.856, 9.693, 6.006], [4.413, 0.718, 15.248], [9.446, 4.004, 10.965], [3.513, 5.834, 9.025], [6.699, 8.087, 10.699], [9.07, 4.889, 15.121], [8.104, 3.951, 8.978], [0.556, 2.949, 8.969], [3.469, 4.04, 6.726], [10.255, 8.276, 14.032], [7.447, 10.14, 6.753], [1.896, 9.601, 15.586], [3.971, 2.729, 12.539], [2.302, -0.067, 11.827], [2.533, 4.976, 11.42], [2.798, 6.265, 12.375], [3.98, 4.497, 8.231], [5.157, 0.792, 7.585], [2.253, 5.499, 9.93], [8.378, 6.589, 13.029], [3.918, -0.061, 11.522], [7.414, 4.981, 6.69], [8.302, 8.077, 10.279], [9.087, 8.684, 11.574], [7.684, 6.213, 19.466], [9.089, 6.286, 15.962], [7.852, 0.743, 19.476], [2.607, 4.85, 19.44], [6.004, 7.538, 20.058], [5.924, 5.019, 19.703], [1.173, 6.958, 17.995], [9.839, 7.616, 19.994], [7.54, 7.554, 18.043], [9.439, 2.328, 20.027], [2.583, 9.169, 23.711], [6.048, 2.738, 16.217], [2.581, 2.485, 22.185], [2.652, 3.689, 17.693], [6.08, 7.734, 22.191], [0.353, 8.785, 18.604], [4.331, 6.331, 21.705], [6.096, 2.27, 19.939], [9.582, 9.165, 23.716], [7.831, 8.853, 21.898], [2.58, 1.109, 23.658], [0.782, 2.96, 18.394], [1.653, 4.803, 16.463], [4.333, -0.18, 23.283], [2.929, 0.333, 16.632], [9.339, 3.622, 18.251], [2.582, 6.36, 23.66], [0.831, 8.852, 21.895], [0.834, 6.332, 21.704], [3.044, 4.468, 14.148], [0.831, 3.603, 21.892], [6.081, 2.486, 22.185], [7.832, -0.182, 23.284], [2.579, 3.918, 23.712], [7.83, 6.333, 21.705], [2.531, 7.428, 20.137], [4.33, 1.082, 21.701], [7.832, 5.069, 23.284], [0.834, 1.081, 21.7], [9.582, 2.485, 22.185], [9.612, 5.127, 19.521], [6.083, 3.914, 23.714], [7.413, 10.224, 17.643], [4.331, 5.069, 23.286], [7.833, 1.081, 21.701], [5.928, 8.869, 18.32], [0.832, 5.068, 23.283], [9.582, 6.356, 23.658], [0.756, 1.326, 19.596], [4.332, 3.603, 21.897], [4.435, 7.445, 18.002], [9.582, 7.735, 22.189], [10.235, 8.543, 16.847], [4.335, 8.855, 21.894], [9.582, 1.105, 23.654], [9.384, 3.505, 16.137], [2.583, 7.736, 22.188], [4.464, 1.018, 19.608], [0.832, -0.18, 23.281], [4.274, 10.182, 18.072], [4.241, 6.217, 19.543], [1.6, -0.055, 18.364], [6.081, 9.163, 23.719], [3.121, 6.914, 15.011], [9.582, 3.916, 23.712], [2.625, 1.918, 20.109], [5.994, 3.541, 18.207], [7.643, 4.778, 17.966], [0.961, 6.018, 19.692], [6.083, 1.103, 23.652], [7.832, 3.603, 21.895], [6.079, 6.354, 23.66], [4.243, 2.351, 18.126], [5.24, 6.047, 13.825], [6.947, 5.438, 13.033], [9.3, 0.032, 15.652], [4.896, 6.554, 16.14], [8.256, 8.526, 16.144], [7.744, 8.885, 13.961], [6.731, 1.036, 14.424], [4.641, 9.38, 12.455], [7.692, 4.432, 14.409], [8.098, 1.616, 15.964], [2.221, 2.152, 16.311], [9.702, -0.14, 19.41], [1.36, 3.408, 14.705], [0.818, 6.775, 15.789], [6.121, -0.283, 19.884], [7.865, 2.234, 18.063], [5.773, 9.592, 14.159], [2.466, 2.23, 13.032], [0.269, 9.934, 14.787]]}, "run_times": ["melt and quench of 2 cells with the learned potential PET-MAD, 64 runs (164 atoms): 2,304 to 6,166 s each on 4 vCPUs (AMD EPYC, Intel Xeon).", "r²SCAN relaxation, 128 runs (164 atoms): 111 to 1,505 s each on 16 vCPUs (AMD EPYC, Intel Xeon).", "HSE06 single point, 4 runs (164 atoms): 470 to 1,416 s each on 16 vCPUs (AMD EPYC, Intel Xeon)."]}